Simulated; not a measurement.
{"formula": "La8RuIr2Pt", "space_group": "P2/m", "property": "plasma frequency and Fermi velocity", "method": {"name": "r²SCAN", "program": "The DFT code and BoltzTraP2 26.3.1", "known_error": "In our tests on 28 metals, its plasma frequencies missed the measured ones by 13% in the median and were mostly too high, most of all in the magnets Fe and FeSn, at 1.7 and 2.6 times the measured."}, "notes": ["BoltzTraP2 interpolated the bands from 2896 irreducible k-points. The sums over the Fermi surface are at 300 K, without spin–orbit coupling. The plasma frequency is Drude's, unscreened. All electrons are taken to have one mean free path λ, which isn't calculated. Correlations that make electrons heavier are left out."], "structure": {"cell": {"a": 6.812, "b": 8.64, "c": 6.865, "beta": 90.49}, "sites": [["La", "2m", 0.2823, 0, 0.6728], ["La", "2n", 0.2894, 0.5, 0.6663], ["La", "4o", 0.2165, 0.2406, 0.1713], ["Ru", "1a", 0, 0, 0], ["Ir", "2l", 0.5, 0.2496, 0.5], ["Pt", "1b", 0, 0.5, 0]], "relaxed_in": "r²SCAN", "starting_structure": "a calculated one from the Alexandria database"}, "values": {"plasma_frequency_eV": 2.47, "rms_fermi_velocity_1e5_m_per_s": 3.09, "resistivity_times_mean_free_path_1e-16_ohm_m2": 26.6, "lowest_plasma_frequency_eV": 2.37, "highest_plasma_frequency_eV": 2.61, "resistivity_times_mean_free_path_along_best_axis_1e-16_ohm_m2": 24.4, "resistivity_times_mean_free_path_along_worst_axis_1e-16_ohm_m2": 27.9}, "ground_state": {"method": "r²SCAN", "program": "dft", "energy_above_hull_meV_per_atom": 27, "magnetic_order": "none"}, "notes_on_the_results": {"notes": ["The plasma frequency is 2.61 eV at 16° from c, 2.44 at 16° from the normal to the bc plane and 2.37 along b, with a root mean square of 2.47. On their own k-mesh, these sums have 0.82 states per eV and atom at the Fermi level.", "The resistivity times λ is 24.4 × 10⁻¹⁶ Ω m² at 16° from c, 27.7 at 16° from the normal to the bc plane and 27.9 along b, with a harmonic mean of 26.6."]}, "run_times": {"this_property": ["r²SCAN single point with band energies, 11 runs (12 atoms, 108 k-points): from 24 s (bands at 65 k-points) to 93 s (bands at 1,090 k-points) on 16 vCPUs (AMD EPYC), summing to 10 min.", "BoltzTraP2, band interpolation and Boltzmann transport, 5 runs (12 atoms, 9 bands): from 3 s (65 irreducible k-points) to 59 s (2,896 irreducible k-points) on 4 vCPUs (AMD EPYC), summing to 77 s.", "Together these used 2.9 vCPU-hours."]}}